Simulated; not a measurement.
{"material": "amorphous Si₀.₈La₀.₂O₁.₆₃N₀.₁₈ on GaN", "family": "amorphous insulators on GaN and silicon carbide", "design": {"channel": "GaN", "host": "Si", "guest": "La", "share": 0.2, "nitrogen": 0.1}, "what": "one periodic stack of amorphous Si₀.₈La₀.₂O₁.₆₃N₀.₁₈ and GaN(0001), with two interfaces", "formula": "Ga120La8H18N128O73Si32", "method": "Quenched from the melt with the learned potential PET-MAD, and partly relaxed in r²SCAN with the channel's inner planes held. The barriers use this stack's line-up, HSE06 edges for the channel, and dielectric-dependent PBE0 edges for the vibrating glass. The channel is two mirrored halves, whose backs are capped with hydrogen and face each other across a gap.", "check_against_measurements": {"summary": "Barriers for holes were compared with 18 photoemission values from three groups, mostly of simple oxides on GaN. A change of insulator within one group's values was 0.63 eV off, against 1.03 eV for predicting no change, but among the metal oxides alone it was hardly better than predicting no change. Barriers for electrons failed the same check (1.6 eV off, no better than no change), and oxynitrides, the interface's own dipole and the other properties are unchecked.", "properties": {"barrier for holes": {"bar": "missed, with an error in a change of 0.63 eV, where 0.5 was allowed and predicting no change gives 1.03", "least_change_taken_as_resolved": "0.65 eV"}}, "failed": {"barrier for electrons": "an error in a change of 1.63 eV, against a bar of 0.50 and 1.60 for predicting no change"}}, "known_limit": "Against 12 measured cases on GaN and SiC, ten of this method's conduction edges were within about 0.8 eV, as often high as low. MgO's was about 3 eV too low, and that of an oxide of Al and Ti 1.5 eV too high. So a change in the barrier for electrons between insulators was no better than predicting none.", "caveats": ["By our own rule, a cell is partly crystallised if its cations' strongest Bragg peak is over half a perfect crystal's. Glassy ones have 0.15 to 0.4 of it, and some lie between.", "The hybrid's gaps of these glasses can miss those of real films by about 2 eV either way. Silica's is 9.9 eV against a measured 8.9 (Afanas'ev and Stesmans, 2000), and MgO's barriers on GaN are 2.3 eV for holes and 0.1 for electrons, against a measured 1.2 and 2.8 (Supardan and colleagues, 2019)."], "against_photoemission": "This very pair wasn't compared. In the check's SiO₂ on GaN, the barrier for holes is within 0.1 eV of the median of 2 series of measurements (whose values span 1.2 eV). Nitrogen moves the valence edge, and this design may miss by another amount.", "quench_ps": 13.8, "partly_crystallised": false, "strongest_bragg_peak_of_the_cations": 0.248, "barriers_ev": {"electrons": 3.405, "holes": 0.903}, "r2scan_gap_at_one_k_point_ev": 1.94, "largest_force_left_ev_angstrom": 0.052, "structure_from_learned_potential": {"lattice_angstrom": [[9.567, 5.524, 0.0], [-9.567, 5.524, 0.0], [0.0, 0.0, 47.135]], "sites_fractional": [["Ga", 0.9944, 0.5014, 0.5948], ["Ga", 0.164, 0.833, 0.5951], ["Ga", 0.9974, 0.9961, 0.5967], ["Ga", 0.1586, 0.335, 0.5966], ["Ga", 0.3309, 0.6655, 0.5952], ["Ga", 0.333, 0.1644, 0.5968], ["Ga", 0.4937, 0.4952, 0.5977], ["Ga", 0.6652, 0.828, 0.5931], ["Ga", 0.4972, 0.9933, 0.5948], ["Ga", 0.6639, 0.3335, 0.5882], ["Ga", 0.8297, 0.6636, 0.5954], ["Ga", 0.8342, 0.166, 0.5925], ["N", 0.1639, 0.6656, 0.5818], ["N", 0.3354, 0.9998, 0.582], ["N", 0.1645, 0.1668, 0.5841], ["N", 0.3289, 0.4978, 0.5826], ["N", 0.4994, 0.8317, 0.581], ["N", 0.4965, 0.3317, 0.5811], ["N", 0.66, 0.6574, 0.5812], ["N", 0.8326, 0.9995, 0.581], ["N", 0.6623, 0.1632, 0.5824], ["N", 0.8289, 0.5, 0.5799], ["N", 0.9977, 0.8315, 0.5811], ["N", 0.9945, 0.3344, 0.5801], ["Ga", 0.1666, 0.6668, 0.5404], ["Ga", 0.3334, 0.0002, 0.5404], ["Ga", 0.1659, 0.1666, 0.5414], ["Ga", 0.3329, 0.4996, 0.5409], ["Ga", 0.4998, 0.8327, 0.5398], ["Ga", 0.4977, 0.3337, 0.5396], ["Ga", 0.6656, 0.6642, 0.5403], ["Ga", 0.834, 0.9995, 0.5398], ["Ga", 0.6659, 0.1648, 0.5393], ["Ga", 0.8347, 0.502, 0.5389], ["Ga", 0.9998, 0.8334, 0.5403], ["Ga", 0.0004, 0.3343, 0.5396], ["N", 0.0, 0.5, 0.5266], ["N", 0.1667, 0.8333, 0.5266], ["N", 0.0, 0.0, 0.5266], ["N", 0.1667, 0.3333, 0.5266], ["N", 0.3333, 0.6667, 0.5266], ["N", 0.3333, 0.1667, 0.5266], ["N", 0.5, 0.5, 0.5266], ["N", 0.6667, 0.8333, 0.5266], ["N", 0.5, 0.0, 0.5266], ["N", 0.6667, 0.3333, 0.5266], ["N", 0.8333, 0.6667, 0.5266], ["N", 0.8333, 0.1667, 0.5266], ["Ga", 0.0, 0.5, 0.4851], ["Ga", 0.1667, 0.8333, 0.4851], ["Ga", 0.0, 0.0, 0.4851], ["Ga", 0.1667, 0.3333, 0.4851], ["Ga", 0.3333, 0.6667, 0.4851], ["Ga", 0.3333, 0.1667, 0.4851], ["Ga", 0.5, 0.5, 0.4851], ["Ga", 0.6667, 0.8333, 0.4851], ["Ga", 0.5, 0.0, 0.4851], ["Ga", 0.6667, 0.3333, 0.4851], ["Ga", 0.8333, 0.6667, 0.4851], ["Ga", 0.8333, 0.1667, 0.4851], ["N", 0.1667, 0.6667, 0.4715], ["N", 0.3333, 1.0, 0.4715], ["N", 0.1667, 0.1667, 0.4715], ["N", 0.3333, 0.5, 0.4715], ["N", 0.5, 0.8333, 0.4715], ["N", 0.5, 0.3333, 0.4715], ["N", 0.6667, 0.6667, 0.4715], ["N", 0.8333, 1.0, 0.4715], ["N", 0.6667, 0.1667, 0.4715], ["N", 0.8333, 0.5, 0.4715], ["N", 0.0, 0.8333, 0.4715], ["N", 1.0, 0.3333, 0.4715], ["Ga", 0.1667, 0.6667, 0.43], ["Ga", 0.3333, 1.0, 0.43], ["Ga", 0.1667, 0.1667, 0.43], ["Ga", 0.3333, 0.5, 0.43], ["Ga", 0.5, 0.8333, 0.43], ["Ga", 0.5, 0.3333, 0.43], ["Ga", 0.6667, 0.6667, 0.43], ["Ga", 0.8333, 1.0, 0.43], ["Ga", 0.6667, 0.1667, 0.43], ["Ga", 0.8333, 0.5, 0.43], ["Ga", 0.0, 0.8333, 0.43], ["Ga", 1.0, 0.3333, 0.43], ["N", 0.0, 0.5, 0.4164], ["N", 0.1667, 0.8333, 0.4164], ["N", 0.0, 0.0, 0.4164], ["N", 0.1667, 0.3333, 0.4164], ["N", 0.3333, 0.6667, 0.4164], ["N", 0.3333, 0.1667, 0.4164], ["N", 0.5, 0.5, 0.4164], ["N", 0.6667, 0.8333, 0.4164], ["N", 0.5, 0.0, 0.4164], ["N", 0.6667, 0.3333, 0.4164], ["N", 0.8333, 0.6667, 0.4164], ["N", 0.8333, 0.1667, 0.4164], ["Ga", 0.0, 0.5, 0.3749], ["Ga", 0.1667, 0.8333, 0.3749], ["Ga", 0.0, 0.0, 0.3749], ["Ga", 0.1667, 0.3333, 0.3749], ["Ga", 0.3333, 0.6667, 0.3749], ["Ga", 0.3333, 0.1667, 0.3749], ["Ga", 0.5, 0.5, 0.3749], ["Ga", 0.6667, 0.8333, 0.3749], ["Ga", 0.5, 0.0, 0.3749], ["Ga", 0.6667, 0.3333, 0.3749], ["Ga", 0.8333, 0.6667, 0.3749], ["Ga", 0.8333, 0.1667, 0.3749], ["N", 0.1667, 0.6667, 0.3613], ["N", 0.3333, 1.0, 0.3613], ["N", 0.1667, 0.1667, 0.3613], ["N", 0.3333, 0.5, 0.3613], ["N", 0.5, 0.8333, 0.3613], ["N", 0.5, 0.3333, 0.3613], ["N", 0.6667, 0.6667, 0.3613], ["N", 0.8333, 1.0, 0.3613], ["N", 0.6667, 0.1667, 0.3613], ["N", 0.8333, 0.5, 0.3613], ["N", 0.0, 0.8333, 0.3613], ["N", 1.0, 0.3333, 0.3613], ["H", 0.3333, 1.0, 0.3396], ["H", 0.1667, 0.1667, 0.3396], ["H", 0.3333, 0.5, 0.3396], ["H", 0.5, 0.8333, 0.3396], ["H", 0.6667, 0.6667, 0.3396], ["H", 0.6667, 0.1667, 0.3396], ["H", 0.8333, 0.5, 0.3396], ["H", 0.0, 0.8333, 0.3396], ["H", 1.0, 0.3333, 0.3396], ["Ga", 0.0023, 0.4964, 0.9979], ["Ga", 0.1735, 0.8336, 0.0047], ["Ga", 0.0032, 0.0059, 0.9988], ["Ga", 0.1862, 0.3332, 0.0034], ["Ga", 0.3273, 0.6534, 0.9985], ["Ga", 0.337, 0.1654, 0.9984], ["Ga", 0.5044, 0.5058, 0.9925], ["Ga", 0.6764, 0.8366, 0.0031], ["Ga", 0.5146, 0.0045, 0.0021], ["Ga", 0.6728, 0.3457, 0.0008], ["Ga", 0.8298, 0.6536, 0.0032], ["Ga", 0.8427, 0.169, 0.0011], ["N", 0.1671, 0.6642, 0.013], ["N", 0.3421, 0.9985, 0.0141], ["N", 0.1722, 0.16, 0.015], ["N", 0.3476, 0.5069, 0.015], ["N", 0.4997, 0.8293, 0.012], ["N", 0.5003, 0.3375, 0.0114], ["N", 0.6692, 0.663, 0.0134], ["N", 0.8416, 0.0045, 0.0156], ["N", 0.675, 0.1757, 0.0135], ["N", 0.8439, 0.5, 0.0164], ["N", 0.001, 0.8315, 0.0102], ["N", 0.0134, 0.3358, 0.0125], ["Ga", 0.1665, 0.6644, 0.0551], ["Ga", 0.3354, 0.0017, 0.0557], ["Ga", 0.1675, 0.1655, 0.0555], ["Ga", 0.3369, 0.5019, 0.0553], ["Ga", 0.4987, 0.8317, 0.0547], ["Ga", 0.4993, 0.3353, 0.0535], ["Ga", 0.6647, 0.6639, 0.0549], ["Ga", 0.835, 0.0012, 0.056], ["Ga", 0.6683, 0.1689, 0.0553], ["Ga", 0.8348, 0.4994, 0.0565], ["Ga", 0.9992, 0.8338, 0.0551], ["Ga", 0.002, 0.3343, 0.0546], ["N", 0.0, 0.5, 0.0687], ["N", 0.1667, 0.8333, 0.0687], ["N", 0.0, 0.0, 0.0687], ["N", 0.1667, 0.3333, 0.0687], ["N", 0.3333, 0.6667, 0.0687], ["N", 0.3333, 0.1667, 0.0687], ["N", 0.5, 0.5, 0.0687], ["N", 0.6667, 0.8333, 0.0687], ["N", 0.5, 0.0, 0.0687], ["N", 0.6667, 0.3333, 0.0687], ["N", 0.8333, 0.6667, 0.0687], ["N", 0.8333, 0.1667, 0.0687], ["Ga", 0.0, 0.5, 0.1102], ["Ga", 0.1667, 0.8333, 0.1102], ["Ga", 0.0, 0.0, 0.1102], ["Ga", 0.1667, 0.3333, 0.1102], ["Ga", 0.3333, 0.6667, 0.1102], ["Ga", 0.3333, 0.1667, 0.1102], ["Ga", 0.5, 0.5, 0.1102], ["Ga", 0.6667, 0.8333, 0.1102], ["Ga", 0.5, 0.0, 0.1102], ["Ga", 0.6667, 0.3333, 0.1102], ["Ga", 0.8333, 0.6667, 0.1102], ["Ga", 0.8333, 0.1667, 0.1102], ["N", 0.1667, 0.6667, 0.1238], ["N", 0.3333, 1.0, 0.1238], ["N", 0.1667, 0.1667, 0.1238], ["N", 0.3333, 0.5, 0.1238], ["N", 0.5, 0.8333, 0.1238], ["N", 0.5, 0.3333, 0.1238], ["N", 0.6667, 0.6667, 0.1238], ["N", 0.8333, 1.0, 0.1238], ["N", 0.6667, 0.1667, 0.1238], ["N", 0.8333, 0.5, 0.1238], ["N", 0.0, 0.8333, 0.1238], ["N", 1.0, 0.3333, 0.1238], ["Ga", 0.1667, 0.6667, 0.1653], ["Ga", 0.3333, 1.0, 0.1653], ["Ga", 0.1667, 0.1667, 0.1653], ["Ga", 0.3333, 0.5, 0.1653], ["Ga", 0.5, 0.8333, 0.1653], ["Ga", 0.5, 0.3333, 0.1653], ["Ga", 0.6667, 0.6667, 0.1653], ["Ga", 0.8333, 1.0, 0.1653], ["Ga", 0.6667, 0.1667, 0.1653], ["Ga", 0.8333, 0.5, 0.1653], ["Ga", 0.0, 0.8333, 0.1653], ["Ga", 1.0, 0.3333, 0.1653], ["N", 0.0, 0.5, 0.1789], ["N", 0.1667, 0.8333, 0.1789], ["N", 0.0, 0.0, 0.1789], ["N", 0.1667, 0.3333, 0.1789], ["N", 0.3333, 0.6667, 0.1789], ["N", 0.3333, 0.1667, 0.1789], ["N", 0.5, 0.5, 0.1789], ["N", 0.6667, 0.8333, 0.1789], ["N", 0.5, 0.0, 0.1789], ["N", 0.6667, 0.3333, 0.1789], ["N", 0.8333, 0.6667, 0.1789], ["N", 0.8333, 0.1667, 0.1789], ["Ga", 0.0, 0.5, 0.2204], ["Ga", 0.1667, 0.8333, 0.2204], ["Ga", 0.0, 0.0, 0.2204], ["Ga", 0.1667, 0.3333, 0.2204], ["Ga", 0.3333, 0.6667, 0.2204], ["Ga", 0.3333, 0.1667, 0.2204], ["Ga", 0.5, 0.5, 0.2204], ["Ga", 0.6667, 0.8333, 0.2204], ["Ga", 0.5, 0.0, 0.2204], ["Ga", 0.6667, 0.3333, 0.2204], ["Ga", 0.8333, 0.6667, 0.2204], ["Ga", 0.8333, 0.1667, 0.2204], ["N", 0.1667, 0.6667, 0.234], ["N", 0.3333, 1.0, 0.234], ["N", 0.1667, 0.1667, 0.234], ["N", 0.3333, 0.5, 0.234], ["N", 0.5, 0.8333, 0.234], ["N", 0.5, 0.3333, 0.234], ["N", 0.6667, 0.6667, 0.234], ["N", 0.8333, 1.0, 0.234], ["N", 0.6667, 0.1667, 0.234], ["N", 0.8333, 0.5, 0.234], ["N", 0.0, 0.8333, 0.234], ["N", 1.0, 0.3333, 0.234], ["H", 0.3333, 1.0, 0.2556], ["H", 0.1667, 0.1667, 0.2556], ["H", 0.3333, 0.5, 0.2556], ["H", 0.5, 0.8333, 0.2556], ["H", 0.6667, 0.6667, 0.2556], ["H", 0.6667, 0.1667, 0.2556], ["H", 0.8333, 0.5, 0.2556], ["H", 0.0, 0.8333, 0.2556], ["H", 1.0, 0.3333, 0.2556], ["O", 0.5227, 0.7807, 0.6785], ["O", 0.765, 0.1291, 0.8175], ["O", 0.1846, 0.9617, 0.6862], ["Si", 0.6883, 0.102, 0.654], ["O", 0.475, 0.0283, 0.8232], ["N", 0.2168, 0.6721, 0.7981], ["Si", 0.6524, 0.3271, 0.6847], ["Si", 0.7123, 0.1354, 0.941], ["O", 0.5467, 0.9707, 0.6374], ["Si", 0.4321, 0.8136, 0.6561], ["Si", 0.9028, 0.5814, 0.6547], ["N", 0.5612, 0.5863, 0.9526], ["Si", 0.4971, 0.4841, 0.9233], ["Si", 0.982, 0.7037, 0.7505], ["N", 0.26, 0.5794, 0.9603], ["O", 0.2096, 0.5681, 0.8564], ["O", 0.7331, 0.2844, 0.9322], ["Si", 0.3491, 0.1732, 0.928], ["Si", 0.3281, 0.7013, 0.8742], ["Si", 0.8343, 0.099, 0.7898], ["N", 0.8373, 0.6702, 0.6357], ["O", 0.4477, 0.2269, 0.7687], ["O", 0.6974, 0.8639, 0.7242], ["La", 0.0861, 0.0402, 0.8639], ["O", 0.1065, 0.3946, 0.8161], ["Si", 0.1447, 0.5501, 0.8254], ["O", 0.8266, 0.1505, 0.9631], ["N", 0.948, 0.4805, 0.6336], ["O", 0.0237, 0.1631, 0.7068], ["O", 0.3937, 0.06, 0.9148], ["O", 0.2458, 0.1764, 0.7246], ["Si", 0.8175, 0.4483, 0.9436], ["O", 0.2983, 0.8367, 0.9527], ["La", 0.6126, 0.8902, 0.8336], ["O", 0.6635, 0.267, 0.7149], ["O", 0.9858, 0.7181, 0.7857], ["O", 0.5524, 0.4706, 0.7938], ["O", 0.4144, 0.4581, 0.7519], ["O", 0.9605, 0.487, 0.9605], ["O", 0.7938, 0.8305, 0.6782], ["O", 0.3037, 0.0747, 0.8576], ["O", 0.7226, 0.0332, 0.6806], ["O", 0.667, 0.3954, 0.8326], ["O", 0.1453, 0.3863, 0.7618], ["O", 0.5882, 0.5546, 0.8946], ["Si", 0.3258, 0.7151, 0.9375], ["Si", 0.588, 0.4843, 0.8283], ["La", 0.9944, 0.9417, 0.7125], ["O", 0.961, 0.9575, 0.6346], ["O", 0.7059, 0.0484, 0.9129], ["O", 0.2015, 0.1519, 0.9157], ["Si", 0.6239, 0.7572, 0.9424], ["O", 0.9671, 0.5569, 0.7418], ["La", 0.3502, 0.0373, 0.7294], ["O", 0.3424, 0.8437, 0.8602], ["O", 0.0386, 0.6954, 0.6734], ["O", 0.8514, 0.7272, 0.7417], ["O", 0.2554, 0.2716, 0.6715], ["O", 0.3889, 0.8979, 0.762], ["O", 0.949, 0.3367, 0.6794], ["O", 0.8293, 0.1836, 0.6332], ["Si", 0.7859, 0.9696, 0.8998], ["Si", 0.243, 0.4301, 0.9456], ["O", 0.8435, 0.5454, 0.9167], ["O", 0.3343, 0.6448, 0.747], ["Si", 0.9746, 0.3509, 0.6466], ["O", 0.3511, 0.6972, 0.6331], ["O", 0.4766, 0.329, 0.9247], ["O", 0.8032, 0.1828, 0.7653], ["O", 0.3721, 0.1806, 0.6342], ["La", 0.8461, 0.61, 0.872], ["O", 0.7229, 0.8155, 0.914], ["Si", 0.4162, 0.3496, 0.776], ["O", 0.552, 0.0456, 0.9586], ["Si", 0.1342, 0.3083, 0.7918], ["O", 0.9959, 0.8324, 0.872], ["N", 0.335, 0.1057, 0.9614], ["O", 0.2746, 0.2982, 0.795], ["Si", 0.5372, 0.5966, 0.8648], ["N", 0.6778, 0.6519, 0.8413], ["O", 0.3412, 0.4649, 0.9174], ["La", 0.9084, 0.336, 0.7255], ["O", 0.7197, 0.863, 0.9663], ["O", 0.4874, 0.7514, 0.7915], ["O", 0.5088, 0.33, 0.6798], ["O", 0.2892, 0.3515, 0.9693], ["O", 0.7874, 0.4797, 0.6782], ["Si", 0.0642, 0.1423, 0.9337], ["O", 0.7118, 0.4537, 0.9678], ["Si", 0.3933, 0.0039, 0.9469], ["Si", 0.1017, 0.7289, 0.8072], ["O", 0.4933, 0.7844, 0.9354], ["O", 0.6451, 0.2169, 0.66], ["O", 0.0201, 0.5937, 0.8302], ["O", 0.0893, 0.301, 0.9365], ["O", 0.3298, 0.8469, 0.6753], ["O", 0.0326, 0.0508, 0.9613], ["Si", 0.331, 0.9641, 0.8417], ["O", 0.1056, 0.3483, 0.6328], ["O", 0.1185, 0.8494, 0.7395], ["O", 0.7956, 0.9693, 0.8661], ["O", 0.7676, 0.9312, 0.7887], ["N", 0.479, 0.7069, 0.869], ["Si", 0.2852, 0.483, 0.7424], ["O", 0.4565, 0.4502, 0.6351], ["O", 0.9528, 0.0659, 0.9082], ["O", 0.1908, 0.8656, 0.6324], ["O", 0.4454, 0.4416, 0.8476], ["O", 0.0029, 0.1532, 0.793], ["O", 0.1863, 0.8815, 0.8215], ["La", 0.6307, 0.222, 0.7994], ["Si", 0.3981, 0.3103, 0.6544], ["Si", 0.359, 0.7511, 0.7748], ["O", 0.2621, 0.6854, 0.9059], ["Si", 0.1916, 0.2563, 0.7031], ["O", 0.6848, 0.8106, 0.6307], ["Si", 0.182, 0.8438, 0.6659], ["Si", 0.679, 0.874, 0.6911], ["O", 0.2377, 0.4213, 0.7113], ["Si", 0.8215, 0.8141, 0.6441], ["La", 0.6586, 0.727, 0.764]]}, "structure_after_r2scan": {"lattice_angstrom": [[9.567, 5.524, 0.0], [-9.567, 5.524, 0.0], [0.0, 0.0, 47.135]], "sites_fractional": [["Ga", 0.993, 0.5025, 0.5952], ["Ga", 0.1625, 0.8339, 0.5954], ["Ga", 0.9954, 0.9959, 0.597], ["Ga", 0.1566, 0.336, 0.597], ["Ga", 0.3293, 0.6664, 0.5951], ["Ga", 0.331, 0.1653, 0.5973], ["Ga", 0.4921, 0.4961, 0.5975], ["Ga", 0.6632, 0.8286, 0.593], ["Ga", 0.4957, 0.9939, 0.5949], ["Ga", 0.6632, 0.3344, 0.589], ["Ga", 0.828, 0.6644, 0.5957], ["Ga", 0.8327, 0.1667, 0.5927], ["N", 0.1625, 0.6668, 0.5818], ["N", 0.3339, 0.0009, 0.5822], ["N", 0.1624, 0.1675, 0.5842], ["N", 0.3269, 0.4983, 0.5826], ["N", 0.4979, 0.8325, 0.5809], ["N", 0.4955, 0.332, 0.5814], ["N", 0.6588, 0.6582, 0.5811], ["N", 0.8312, 0.0004, 0.5811], ["N", 0.661, 0.1638, 0.5823], ["N", 0.8277, 0.5011, 0.58], ["N", 0.9964, 0.8322, 0.5812], ["N", 0.9927, 0.3353, 0.5802], ["Ga", 0.1663, 0.667, 0.5406], ["Ga", 0.3332, 0.0004, 0.5407], ["Ga", 0.1655, 0.1668, 0.5417], ["Ga", 0.3325, 0.4996, 0.5411], ["Ga", 0.4996, 0.8328, 0.5398], ["Ga", 0.4977, 0.3337, 0.5399], ["Ga", 0.6655, 0.6643, 0.5404], ["Ga", 0.834, 0.9997, 0.54], ["Ga", 0.6658, 0.1651, 0.5395], ["Ga", 0.8344, 0.5021, 0.5392], ["Ga", 0.9996, 0.8334, 0.5405], ["Ga", 0.0002, 0.3344, 0.5398], ["N", 0.0, 0.5, 0.5266], ["N", 0.1667, 0.8333, 0.5266], ["N", 0.0, 0.0, 0.5266], ["N", 0.1667, 0.3333, 0.5266], ["N", 0.3333, 0.6667, 0.5266], ["N", 0.3333, 0.1667, 0.5266], ["N", 0.5, 0.5, 0.5266], ["N", 0.6667, 0.8333, 0.5266], ["N", 0.5, 0.0, 0.5266], ["N", 0.6667, 0.3333, 0.5266], ["N", 0.8333, 0.6667, 0.5266], ["N", 0.8333, 0.1667, 0.5266], ["Ga", 0.0, 0.5, 0.4851], ["Ga", 0.1667, 0.8333, 0.4851], ["Ga", 0.0, 0.0, 0.4851], ["Ga", 0.1667, 0.3333, 0.4851], ["Ga", 0.3333, 0.6667, 0.4851], ["Ga", 0.3333, 0.1667, 0.4851], ["Ga", 0.5, 0.5, 0.4851], ["Ga", 0.6667, 0.8333, 0.4851], ["Ga", 0.5, 0.0, 0.4851], ["Ga", 0.6667, 0.3333, 0.4851], ["Ga", 0.8333, 0.6667, 0.4851], ["Ga", 0.8333, 0.1667, 0.4851], ["N", 0.1667, 0.6667, 0.4715], ["N", 0.3333, 1.0, 0.4715], ["N", 0.1667, 0.1667, 0.4715], ["N", 0.3333, 0.5, 0.4715], ["N", 0.5, 0.8333, 0.4715], ["N", 0.5, 0.3333, 0.4715], ["N", 0.6667, 0.6667, 0.4715], ["N", 0.8333, 1.0, 0.4715], ["N", 0.6667, 0.1667, 0.4715], ["N", 0.8333, 0.5, 0.4715], ["N", 0.0, 0.8333, 0.4715], ["N", 1.0, 0.3333, 0.4715], ["Ga", 0.1667, 0.6667, 0.43], ["Ga", 0.3333, 1.0, 0.43], ["Ga", 0.1667, 0.1667, 0.43], ["Ga", 0.3333, 0.5, 0.43], ["Ga", 0.5, 0.8333, 0.43], ["Ga", 0.5, 0.3333, 0.43], ["Ga", 0.6667, 0.6667, 0.43], ["Ga", 0.8333, 1.0, 0.43], ["Ga", 0.6667, 0.1667, 0.43], ["Ga", 0.8333, 0.5, 0.43], ["Ga", 0.0, 0.8333, 0.43], ["Ga", 1.0, 0.3333, 0.43], ["N", 0.0, 0.5, 0.4164], ["N", 0.1667, 0.8333, 0.4164], ["N", 0.0, 0.0, 0.4164], ["N", 0.1667, 0.3333, 0.4164], ["N", 0.3333, 0.6667, 0.4164], ["N", 0.3333, 0.1667, 0.4164], ["N", 0.5, 0.5, 0.4164], ["N", 0.6667, 0.8333, 0.4164], ["N", 0.5, 0.0, 0.4164], ["N", 0.6667, 0.3333, 0.4164], ["N", 0.8333, 0.6667, 0.4164], ["N", 0.8333, 0.1667, 0.4164], ["Ga", 0.0, 0.5, 0.3749], ["Ga", 0.1667, 0.8333, 0.3749], ["Ga", 0.0, 0.0, 0.3749], ["Ga", 0.1667, 0.3333, 0.3749], ["Ga", 0.3333, 0.6667, 0.3749], ["Ga", 0.3333, 0.1667, 0.3749], ["Ga", 0.5, 0.5, 0.3749], ["Ga", 0.6667, 0.8333, 0.3749], ["Ga", 0.5, 0.0, 0.3749], ["Ga", 0.6667, 0.3333, 0.3749], ["Ga", 0.8333, 0.6667, 0.3749], ["Ga", 0.8333, 0.1667, 0.3749], ["N", 0.1667, 0.6667, 0.3613], ["N", 0.3333, 1.0, 0.3613], ["N", 0.1667, 0.1667, 0.3613], ["N", 0.3333, 0.5, 0.3613], ["N", 0.5, 0.8333, 0.3613], ["N", 0.5, 0.3333, 0.3613], ["N", 0.6667, 0.6667, 0.3613], ["N", 0.8333, 1.0, 0.3613], ["N", 0.6667, 0.1667, 0.3613], ["N", 0.8333, 0.5, 0.3613], ["N", 0.0, 0.8333, 0.3613], ["N", 1.0, 0.3333, 0.3613], ["H", 0.3333, 1.0, 0.3396], ["H", 0.1667, 0.1667, 0.3396], ["H", 0.3333, 0.5, 0.3396], ["H", 0.5, 0.8333, 0.3396], ["H", 0.6667, 0.6667, 0.3396], ["H", 0.6667, 0.1667, 0.3396], ["H", 0.8333, 0.5, 0.3396], ["H", 0.0, 0.8333, 0.3396], ["H", 1.0, 0.3333, 0.3396], ["Ga", 0.0016, 0.497, 0.9984], ["Ga", 0.1723, 0.8332, 0.0031], ["Ga", 0.001, 0.0043, 0.9988], ["Ga", 0.1832, 0.3322, 0.0031], ["Ga", 0.3248, 0.6527, 0.9987], ["Ga", 0.3345, 0.166, 0.9988], ["Ga", 0.5027, 0.5091, 0.9922], ["Ga", 0.6747, 0.8354, 0.0032], ["Ga", 0.5116, 0.0042, 0.0022], ["Ga", 0.6736, 0.3497, 0.0015], ["Ga", 0.824, 0.6465, 0.0], ["Ga", 0.8404, 0.1683, 0.0011], ["N", 0.1662, 0.665, 0.0133], ["N", 0.34, 0.9986, 0.014], ["N", 0.17, 0.1599, 0.0151], ["N", 0.3451, 0.5058, 0.0149], ["N", 0.4979, 0.8293, 0.0122], ["N", 0.4996, 0.339, 0.0111], ["N", 0.6683, 0.6624, 0.0133], ["N", 0.8396, 0.004, 0.0156], ["N", 0.6728, 0.1763, 0.0134], ["N", 0.8442, 0.4994, 0.0171], ["N", 0.998, 0.8285, 0.0095], ["N", 0.0115, 0.3352, 0.0125], ["Ga", 0.1662, 0.6651, 0.055], ["Ga", 0.3346, 0.001, 0.0555], ["Ga", 0.167, 0.1655, 0.0555], ["Ga", 0.3368, 0.5019, 0.0552], ["Ga", 0.4985, 0.8316, 0.0546], ["Ga", 0.4991, 0.3356, 0.0535], ["Ga", 0.6653, 0.6638, 0.0545], ["Ga", 0.8348, 0.001, 0.0559], ["Ga", 0.6681, 0.1691, 0.0552], ["Ga", 0.8351, 0.5001, 0.0566], ["Ga", 0.9982, 0.8325, 0.0542], ["Ga", 0.0018, 0.3343, 0.0545], ["N", 0.0, 0.5, 0.0687], ["N", 0.1667, 0.8333, 0.0687], ["N", 0.0, 0.0, 0.0687], ["N", 0.1667, 0.3333, 0.0687], ["N", 0.3333, 0.6667, 0.0687], ["N", 0.3333, 0.1667, 0.0687], ["N", 0.5, 0.5, 0.0687], ["N", 0.6667, 0.8333, 0.0687], ["N", 0.5, 0.0, 0.0687], ["N", 0.6667, 0.3333, 0.0687], ["N", 0.8333, 0.6667, 0.0687], ["N", 0.8333, 0.1667, 0.0687], ["Ga", 0.0, 0.5, 0.1102], ["Ga", 0.1667, 0.8333, 0.1102], ["Ga", 0.0, 0.0, 0.1102], ["Ga", 0.1667, 0.3333, 0.1102], ["Ga", 0.3333, 0.6667, 0.1102], ["Ga", 0.3333, 0.1667, 0.1102], ["Ga", 0.5, 0.5, 0.1102], ["Ga", 0.6667, 0.8333, 0.1102], ["Ga", 0.5, 0.0, 0.1102], ["Ga", 0.6667, 0.3333, 0.1102], ["Ga", 0.8333, 0.6667, 0.1102], ["Ga", 0.8333, 0.1667, 0.1102], ["N", 0.1667, 0.6667, 0.1238], ["N", 0.3333, 1.0, 0.1238], ["N", 0.1667, 0.1667, 0.1238], ["N", 0.3333, 0.5, 0.1238], ["N", 0.5, 0.8333, 0.1238], ["N", 0.5, 0.3333, 0.1238], ["N", 0.6667, 0.6667, 0.1238], ["N", 0.8333, 1.0, 0.1238], ["N", 0.6667, 0.1667, 0.1238], ["N", 0.8333, 0.5, 0.1238], ["N", 0.0, 0.8333, 0.1238], ["N", 1.0, 0.3333, 0.1238], ["Ga", 0.1667, 0.6667, 0.1653], ["Ga", 0.3333, 1.0, 0.1653], ["Ga", 0.1667, 0.1667, 0.1653], ["Ga", 0.3333, 0.5, 0.1653], ["Ga", 0.5, 0.8333, 0.1653], ["Ga", 0.5, 0.3333, 0.1653], ["Ga", 0.6667, 0.6667, 0.1653], ["Ga", 0.8333, 1.0, 0.1653], ["Ga", 0.6667, 0.1667, 0.1653], ["Ga", 0.8333, 0.5, 0.1653], ["Ga", 0.0, 0.8333, 0.1653], ["Ga", 1.0, 0.3333, 0.1653], ["N", 0.0, 0.5, 0.1789], ["N", 0.1667, 0.8333, 0.1789], ["N", 0.0, 0.0, 0.1789], ["N", 0.1667, 0.3333, 0.1789], ["N", 0.3333, 0.6667, 0.1789], ["N", 0.3333, 0.1667, 0.1789], ["N", 0.5, 0.5, 0.1789], ["N", 0.6667, 0.8333, 0.1789], ["N", 0.5, 0.0, 0.1789], ["N", 0.6667, 0.3333, 0.1789], ["N", 0.8333, 0.6667, 0.1789], ["N", 0.8333, 0.1667, 0.1789], ["Ga", 0.0, 0.5, 0.2204], ["Ga", 0.1667, 0.8333, 0.2204], ["Ga", 0.0, 0.0, 0.2204], ["Ga", 0.1667, 0.3333, 0.2204], ["Ga", 0.3333, 0.6667, 0.2204], ["Ga", 0.3333, 0.1667, 0.2204], ["Ga", 0.5, 0.5, 0.2204], ["Ga", 0.6667, 0.8333, 0.2204], ["Ga", 0.5, 0.0, 0.2204], ["Ga", 0.6667, 0.3333, 0.2204], ["Ga", 0.8333, 0.6667, 0.2204], ["Ga", 0.8333, 0.1667, 0.2204], ["N", 0.1667, 0.6667, 0.234], ["N", 0.3333, 1.0, 0.234], ["N", 0.1667, 0.1667, 0.234], ["N", 0.3333, 0.5, 0.234], ["N", 0.5, 0.8333, 0.234], ["N", 0.5, 0.3333, 0.234], ["N", 0.6667, 0.6667, 0.234], ["N", 0.8333, 1.0, 0.234], ["N", 0.6667, 0.1667, 0.234], ["N", 0.8333, 0.5, 0.234], ["N", 0.0, 0.8333, 0.234], ["N", 1.0, 0.3333, 0.234], ["H", 0.3333, 1.0, 0.2556], ["H", 0.1667, 0.1667, 0.2556], ["H", 0.3333, 0.5, 0.2556], ["H", 0.5, 0.8333, 0.2556], ["H", 0.6667, 0.6667, 0.2556], ["H", 0.6667, 0.1667, 0.2556], ["H", 0.8333, 0.5, 0.2556], ["H", 0.0, 0.8333, 0.2556], ["H", 1.0, 0.3333, 0.2556], ["O", 0.5166, 0.7822, 0.678], ["O", 0.7553, 0.1426, 0.8184], ["O", 0.1803, 0.9664, 0.6864], ["Si", 0.6826, 0.1063, 0.6539], ["O", 0.4636, 0.0429, 0.825], ["N", 0.2089, 0.6879, 0.7989], ["Si", 0.646, 0.3308, 0.6845], ["Si", 0.7013, 0.1405, 0.9427], ["O", 0.5413, 0.9739, 0.6373], ["Si", 0.4259, 0.8163, 0.6559], ["Si", 0.8988, 0.5838, 0.655], ["N", 0.5494, 0.5872, 0.952], ["Si", 0.4838, 0.4853, 0.9225], ["Si", 0.9741, 0.717, 0.7517], ["N", 0.2506, 0.5792, 0.9607], ["O", 0.1995, 0.5812, 0.857], ["O", 0.7131, 0.2907, 0.9392], ["Si", 0.3388, 0.1735, 0.9278], ["Si", 0.3181, 0.7135, 0.8749], ["Si", 0.8243, 0.1137, 0.7905], ["N", 0.8308, 0.6703, 0.636], ["O", 0.4409, 0.2419, 0.7694], ["O", 0.6883, 0.8712, 0.7241], ["La", 0.0671, 0.0416, 0.8633], ["O", 0.0986, 0.4095, 0.8164], ["Si", 0.1366, 0.5648, 0.8257], ["O", 0.8178, 0.1489, 0.9633], ["N", 0.943, 0.4823, 0.6338], ["O", 0.0183, 0.1707, 0.7067], ["O", 0.384, 0.059, 0.9153], ["O", 0.2409, 0.188, 0.7248], ["Si", 0.816, 0.4608, 0.9448], ["O", 0.2866, 0.8382, 0.9548], ["La", 0.5987, 0.9019, 0.8336], ["O", 0.6533, 0.2693, 0.7147], ["O", 0.9784, 0.7354, 0.7868], ["O", 0.5436, 0.4859, 0.7939], ["O", 0.4047, 0.4703, 0.752], ["O", 0.958, 0.4923, 0.9611], ["O", 0.7864, 0.8331, 0.6782], ["O", 0.2905, 0.085, 0.8602], ["O", 0.7146, 0.0358, 0.6803], ["O", 0.6568, 0.4128, 0.8334], ["O", 0.1349, 0.3974, 0.7617], ["O", 0.5752, 0.5599, 0.8943], ["Si", 0.3148, 0.7175, 0.9386], ["Si", 0.5777, 0.5014, 0.8283], ["La", 0.9895, 0.9514, 0.7125], ["O", 0.9536, 0.9574, 0.6346], ["O", 0.6975, 0.0627, 0.9135], ["O", 0.1903, 0.1519, 0.9163], ["Si", 0.6131, 0.7595, 0.9423], ["O", 0.9568, 0.5684, 0.7436], ["La", 0.344, 0.0478, 0.7305], ["O", 0.3313, 0.8569, 0.8619], ["O", 0.0339, 0.6989, 0.6736], ["O", 0.8444, 0.7407, 0.7425], ["O", 0.2514, 0.2818, 0.6718], ["O", 0.3837, 0.9106, 0.7629], ["O", 0.9406, 0.3374, 0.6797], ["O", 0.8238, 0.1857, 0.6333], ["Si", 0.773, 0.9786, 0.9001], ["Si", 0.2318, 0.43, 0.9456], ["O", 0.837, 0.5446, 0.9165], ["O", 0.3216, 0.6554, 0.7472], ["Si", 0.9693, 0.3526, 0.6471], ["O", 0.345, 0.7008, 0.6328], ["O", 0.4652, 0.3304, 0.924], ["O", 0.7959, 0.2007, 0.7663], ["O", 0.3641, 0.1841, 0.6348], ["La", 0.8324, 0.6135, 0.8713], ["O", 0.7069, 0.8229, 0.9136], ["Si", 0.4073, 0.3638, 0.7762], ["O", 0.5411, 0.0439, 0.9595], ["Si", 0.1246, 0.3219, 0.7921], ["O", 0.9829, 0.8345, 0.8731], ["N", 0.3279, 0.1094, 0.9616], ["O", 0.2652, 0.3116, 0.7951], ["Si", 0.5267, 0.61, 0.8649], ["N", 0.6676, 0.6672, 0.8417], ["O", 0.3273, 0.4648, 0.9171], ["La", 0.8996, 0.3504, 0.7261], ["O", 0.7137, 0.8607, 0.9663], ["O", 0.4758, 0.7571, 0.792], ["O", 0.5047, 0.3373, 0.6796], ["O", 0.2799, 0.3516, 0.9688], ["O", 0.7844, 0.4825, 0.6788], ["Si", 0.0534, 0.1424, 0.9339], ["O", 0.7272, 0.4911, 0.9702], ["Si", 0.383, 0.0051, 0.9475], ["Si", 0.0943, 0.7446, 0.8081], ["O", 0.4828, 0.79, 0.9376], ["O", 0.6394, 0.2217, 0.6595], ["O", 0.0112, 0.6075, 0.8307], ["O", 0.0778, 0.3009, 0.9369], ["O", 0.3235, 0.8484, 0.6751], ["O", 0.0243, 0.0526, 0.9618], ["Si", 0.32, 0.9774, 0.8435], ["O", 0.0997, 0.3497, 0.6329], ["O", 0.1113, 0.8605, 0.7403], ["O", 0.7832, 0.9823, 0.8665], ["O", 0.7555, 0.9459, 0.7889], ["N", 0.4701, 0.7211, 0.8702], ["Si", 0.2751, 0.4944, 0.7424], ["O", 0.452, 0.4543, 0.6348], ["O", 0.9393, 0.0662, 0.9091], ["O", 0.1838, 0.8689, 0.6326], ["O", 0.4334, 0.4574, 0.847], ["O", 0.9928, 0.1671, 0.7938], ["O", 0.1765, 0.896, 0.8231], ["La", 0.6213, 0.2368, 0.8008], ["Si", 0.392, 0.3158, 0.6546], ["Si", 0.3497, 0.7615, 0.7752], ["O", 0.2539, 0.6943, 0.907], ["Si", 0.1859, 0.2665, 0.7032], ["O", 0.6777, 0.8098, 0.6305], ["Si", 0.1768, 0.8479, 0.6662], ["Si", 0.6719, 0.8771, 0.6909], ["O", 0.2299, 0.4312, 0.7113], ["Si", 0.8141, 0.8142, 0.6442], ["La", 0.6509, 0.739, 0.7643]]}, "definitions": "The barrier for holes is the channel's valence edge less the insulator's, and that for electrons is the insulator's conduction edge less the channel's. By our own rule, the glass's valence edge passes over one filled level for every 20 anions, which in oxides usually puts it 0.2 to 0.7 eV under the highest, and with nitrogen can put it further. Its conduction edge passes over up to as many empty levels that are spread over fewer than ten atoms.", "run_times": ["r²SCAN and HSE06 on the channel's crystal (4 atoms): 11 s on 16 vCPUs (Intel Xeon).", "melt, quench and vibrations of the glass with PET-MAD, 6 runs (112 atoms): 2,209 to 2,926 s each on 4 vCPUs (AMD EPYC).", "r²SCAN relaxation of the glass in the DFT code, 6 runs (112 atoms): 128 to 378 s each on 16 vCPUs (AMD EPYC, Intel Xeon).", "levels of the glass in the DFT code, once with HSE06 and twice with dielectric-dependent PBE0, 6 runs (112 atoms): 214 to 426 s each on 16 vCPUs (AMD EPYC).", "melt and quench of the insulator on the channel with PET-MAD, 10 runs (289 atoms): 1,390 to 3,757 s each on 16 vCPUs (AMD EPYC).", "r²SCAN relaxation of the stack in the DFT code, 10 runs (379 atoms): 383 to 1,233 s each on 16 vCPUs (AMD EPYC, Intel Xeon)."]}